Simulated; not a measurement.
{"formula": "CaBi2O4", "space_group": "C2/m", "property": "point defect", "of": {"defect": "O vacancy", "site": ["O", "4i", 0.368, 0, 0.0434]}, "method": {"name": "HSE06 supercell at one k-point, with the atoms held where r²SCAN left them after a search in PBEsol, and corrected for its size", "program": "VASP 6.6.1, with our DFT code for the band gap and the permittivities, and pydefect 0.10.1 for the correction", "known_error": "Seven anion vacancies' levels were 0.5 eV from measured ones on average."}, "notes": ["In such a compound of Bi, HSE06's gap may be too wide as well as too narrow, and the levels' depths err with it."], "caution": "Some of these results are doubtful; see the notes after them.", "values": {"host_band_gap_eV": 2.91, "stable_charges": null, "transition_levels": [{"charges": "+2/0", "above_valence_band_eV": null, "below_conduction_band_eV": null}]}, "structure": {"cell": {"a": 11.241, "b": 3.519, "c": 6.653, "beta": 112.82}, "sites": [["Ca", "2a", 0, 0, 0], ["Bi", "4i", 0.2131, 0, 0.7294], ["O", "4i", 0.1831, 0, 0.3236], ["O", "4i", 0.368, 0, 0.0434]], "relaxed_in": "r²SCAN", "starting_structure": "a calculated one from the Alexandria database"}, "ground_state": {"method": "r²SCAN", "program": "our DFT code", "energy_above_hull_meV_per_atom": 27, "magnetic_order": "none"}, "notes_on_the_results": {"notes": ["Charges from +2 to 0 were calculated, in a supercell of 56 atoms whose images lie 9.7 Å apart. There, at one mean-value k-point, away from Γ, VASP relaxed seven defect structures with PBEsol, and then, with r²SCAN, the best at each charge that the defect held. A relaxation stops, often at its first step in the second functional, once it is predicted to gain under 4 meV more in the first or 8 meV in the second, and that gain is counted. One that runs out of steps may have up to 50 meV left. The size correction (after Kumagai and Oba) uses a static permittivity of 7 to 43 by axis. Of two sites it is on the one that is lowest at a charge of +2, by 0.04 eV in PBEsol. Its other charges were started only there, and on another site its levels may differ.", "VASP then ran HSE06 on four of the defect's structures and on the perfect cell, with the atoms held. Those are the states that were stable in r²SCAN or might become so, and the hybrid hasn't tested any other charge. The valence-band top is the perfect cell's highest level, moved by r²SCAN's step from its k-point to the true top, and the gap of 2.9 eV is HSE06's by our DFT code. These values leave out spin–orbit coupling, which narrows the ground state's gap by 0.07 eV.", "As the Fermi level rises through the gap, the defect's charge seems to go from +2 to 0. (+2/0) isn't settled: at a charge of +1, the study in r²SCAN, with self-interaction taken out, traps its electron, and the hybrid binds it less than that study does, and by under 0.6 eV if at all, on a structure from that study. Whatever that state's energy, the charges +2 and 0 cross 2.43 eV above the valence-band top and 0.48 eV below the conduction-band bottom. The charge of 0 may not be stable at all, since the state at a charge of +1 may lie lower. No negative state was found to be stable in the gap.", "Counting from the valence-band top, the study from r²SCAN's energies, in the same gap, has (+2/+1) at 2.35 eV; (+1/0) at 2.45 eV. That study's energy at a charge of +1 isn't plain r²SCAN's, whose self-interaction tends to spread a carrier. The trapped electron's energy is taken from its orbital, as calculated in the same structure without that carrier. Not all of that study's levels are settled.", "At a charge of +2, its nearest Bi (at first 2.14 Å away) moves about 0.55 Å outwards, and its 2 nearest Ca (at first 2.39 Å away) move about 0.15 Å outwards. At a charge of 0, its nearest Bi (at first 2.14 Å away) moves about 0.2 Å inwards, and its 2 nearest Ca (at first 2.39 Å away) move about 0.15 Å outwards.", "With self-interaction taken out, the study in r²SCAN traps an electron 0.56 eV from the conduction-band bottom, at a charge of +1. Methods can differ by half an eV or more on such a carrier, even on one structure.", "No run was made at a negative charge, since the search stops where PBEsol shows no level of the defect's own for more electrons, so such a state isn't ruled out.", "These further numbers aren't settled. A state at a charge of +1 isn't counted, since a carrier is bound less than in r²SCAN with its self-interaction taken out. If it is counted, then by HSE06's own states, at +2, +1 and 0, the metastable (+2/+1) lies 0.25 eV below the conduction-band bottom.", "The remaining notes are on the crystal's structure and ground state.", "The crystal lies 27 meV per atom above another structure of this formula, one from the Materials Project in space group C2/c.", "Without spin–orbit coupling, a wide gap in r²SCAN of an oxide of Bi is typically within about 10% of the measured edge of absorption."]}, "run_times": {"this_property": ["Our DFT code, r²SCAN single point (7 atoms, 80 k-points): 6 s on 4 vCPUs (AMD EPYC).", "Our DFT code, HSE06 single point with band energies (7 atoms, 80 k-points, bands at 2 k-points): 36 s on 16 vCPUs (AMD EPYC).", "Our DFT code, r²SCAN single point with band energies (7 atoms, 225 k-points, bands at 4 k-points): 9 s on 4 vCPUs (AMD EPYC).", "Our DFT code, r²SCAN DFPT Γ-point phonons, permittivity and Born charges with their ground state (7 atoms, 120 k-points, further k-points of its own for the field's response): 20 s on 16 vCPUs (AMD EPYC).", "pydefect, finite-size charge corrections, 15 runs: 2 to 7 s each on 4 vCPUs (AMD EPYC), summing to 53 s.", "Its runs, timed or not, include those on the perfect crystal, and the semilocal search for the defect's structures."]}}